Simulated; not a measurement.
{"formula": "SrIn2Ge", "space_group": "P2_1/m", "property": "optical response and colour of a metal", "method": {"name": "r²SCAN", "program": "dft", "known_error": "In our tests on 21 metals, its reflectance near 633 nm missed the measured one by 4 percentage points in the median, but by 19 to 28 in copper, TiN and AuAl₂, and in an earlier test by 38 in VN."}, "notes": ["The spectrum is that of independent particles, without local fields or spin–orbit coupling. The free electrons' damping isn't calculated, but taken as 0.1 eV. The transitions between bands are smeared by 0.1 eV, and their lifetimes, which would smooth peaks and dips, are left out.", "A reflectance is a flat surface's at normal incidence, and the colour is that of its mirror reflection in daylight. They and ε are means over polarisations. The film is free-standing and has that mean ε, and the sunlight is AM1.5G. The sphere is far smaller than the wavelength, and a value for a range is a mean over photon energy.", "The lowest plasmon is taken as the first energy at which ε₁ rises through zero with an ε₂ under 2, or under 5 if that zero is sharp. The strongest peak of energy loss can lie far higher. Over 8 eV ε₁ often grazes zero, so the plasmon can be many eV wide, and another zero could have counted. Its energy hasn't been tested against measurement."], "structure": {"cell": {"a": 4.888, "b": 4.824, "c": 9.774, "beta": 101.31}, "sites": [["Sr", "2e", 0.0786, 0.25, 0.2085], ["In", "2e", 0.5452, 0.25, 0.9319], ["In", "2e", 0.7365, 0.25, 0.502], ["Ge", "2e", 0.3055, 0.25, 0.6566]], "relaxed_in": "r²SCAN", "starting_structure": "a calculated one from the Alexandria database"}, "values": {"unscreened_plasma_energy_of_free_electrons_eV": 3.04, "least_unscreened_plasma_energy_over_polarisations_eV": 1.73, "polarisation_of_plasmon_and_onset": "in the direction in which the crystal conducts best", "lowest_plasmon_eV": 11.67, "interband_onset_eV": null, "reflectance_percent": {"450 nm": 54, "550 nm": 58, "633 nm": 60, "650 nm": 60}, "permittivity_at_633_nm": {"ε1": -2.1, "ε2": 25}, "interband_ε2": {"0.5 eV": 52, "0.75 eV": 37, "1 eV": 30, "1.25 eV": 27, "1.5 eV": 25, "2 eV": 24, "3 eV": 14, "5 eV": 5.0}, "plasmonic_quality_−ε1/ε2_at_633_nm": 0.08, "colour_CIELAB": {"L*": 81, "a*": 0, "b*": 3, "C*": 3}, "sunlight_absorbed_by_an_opaque_piece_percent": 42, "daylight_through_a_10_nm_film_percent": 21, "width_of_hyperbolic_range_eV": 0.0, "absorption_of_a_small_sphere_in_water_um2_per_um3": {"400 to 700 nm": 15, "700 to 1350 nm": 4.5}, "mean_interband_ε2_from_800_to_2500_nm": 33}, "ground_state": {"method": "r²SCAN", "program": "dft", "energy_above_hull_meV_per_atom": 107, "magnetic_order": "none"}, "notes_on_the_results": {"notes": ["The free electrons' plasma energy is 3.04 eV (3.7 along b, 3.3 nearly perpendicular to the bc plane and 1.7 at 4° from c). The plasmon is given for light polarised in the direction in which the crystal conducts best. That polarisation's ε₁ first rises through zero at 1.11 eV, but with an ε₂ of 21 that is too damped to count as a plasmon. The lowest zero that is sharp, or has little loss, is the plasmon at 11.67 eV.", "For light polarised in the direction in which the crystal conducts best, the ε₂ of the transitions between bands is already over 1 at 0.3 eV, the lowest energy that is looked at, so no onset is given. A clear window, in which it stays under 1 just above the plasmon, is looked for only where the plasmon lies under 5 eV.", "At 633 nm, by axis, ε is −6.7 + 17i along a, −2.8 + 32i along b and 3.3 + 27i perpendicular to the ab plane. Depending on the polarisation, the reflectance runs from 57 to 62%, a contrast of 6 points by the unrounded values.", "The absorption of a small sphere of it in water has no strong, clear peak between 0.5 and 5 eV, but rises to 98 μm² per μm³ by 5 eV. The sphere's plasmon needs ε₁ near −3.5 and a small ε₂.", "From 0.3 eV, the lowest energy that is looked at, to 2.44 eV, ε₁ is negative for one polarisation and positive for another, and that is the widest of several such stretches. But to count as hyperbolic it has to be larger in size than ε₂ in both, and no such range is 0.05 eV wide. Within that stretch it comes nearest at 0.68 eV, where ε is −27 + 42i along b and 19 + 29i at 5° from c."]}, "run_times": {"this_property": ["r²SCAN single point with independent-particle optics (8 atoms, 270 k-points, 135-point k-mesh for the optics, 124 bands, k·p interpolation between the k-points): 2.2 min on 4 vCPUs (Intel Xeon)."]}}